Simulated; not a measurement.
{"material": "amorphous Al₇₀Si₃₀ oxynitride with 39% N", "family": "silicate glasses and oxynitrides", "design": {"base": "Al", "second": "Si", "second_percent": 30, "third": null, "third_percent": 0, "fourth": null, "fourth_percent": 0, "nitrogen": 39}, "nominal_atomic_percent": {"Al": 29.4, "N": 22.62, "O": 35.38, "Si": 12.6}, "method": "One cell of this glass, which learned potentials quenched from the melt and DFT then relaxed. One cell's values scatter about the glass's. Springs kept the hot anions from pairing. So fast a quench leaves more disorder than a real glass has, and the composition may really crystallise or unmix. VASP then calculated the cells in r²SCAN+rVV10 at one k-point, without spin. A cell counts as relaxed if no force is over 0.15 eV/Å. A learned potential proposes how the ions follow a strain or a field, and directions in which it slides are pinned. That can leave one cell's modulus a fifth too high. The moduli are Voigt's averages, an upper bound. Neighbours are counted within 1.32 times the cation's usual distance to its three nearest anions, and their means are over the cations. The mean bond length averages each kind of bond's median. The formation energy is from the elements' crystals and molecules, whose runs had their own cutoff and k-meshes, with no correction. The electrons' responses are plain r²SCAN's. The spectrum is of independent electrons on a finer mesh, with the empty bands raised by HSE06's shift. Tauc's line is fitted where α is 30,000 to 200,000 per cm, and no gap is given where it ends well below the cells' lowest transitions. The index is at 633 nm, from ε∞ in a finite field, with that spectrum's dispersion.", "check_against_measurements": {"summary": "Against measurements on dense films and bulk glasses of oxides and oxynitrides, this method's mean error, and its root-mean-square error in a change, were: density 1% low and 5% (45 cases); Young's modulus 18% low and 21% (29 cases); index 1% high and 3% (34 cases); dielectric constant κ 3% low and 37% (76 cases); Tauc gap 13% low and 23% (31 cases, and 1 with no value). Over amorphous materials of all sorts, they were 1% high and 2% for 50 bond lengths, and 1% high and 13% for 53 coordination numbers. No formation energy or thermal conductivity was compared.", "properties": {"density": {"bar": "met", "least_change_taken_as_resolved": "12%"}, "Young's modulus": {"bar": "missed, with an error in a change of 21% (23% among films), against a bar of 11% and 64% for predicting no change", "least_change_taken_as_resolved": "26%"}, "refractive index": {"bar": "missed, with an error in a change of 4.1% among films, against a bar of 3.5% and 19% for predicting no change", "least_change_taken_as_resolved": "7%"}, "dielectric constant κ": {"bar": "missed, with an error in a change of 37% (45% among films), against a bar of 15% and 90% for predicting no change", "least_change_taken_as_resolved": "57%"}, "Tauc gap": {"bar": "missed, with an error in a change of 23%, against a bar of 9% and 39% for predicting no change", "least_change_taken_as_resolved": "26%"}, "mean bond length": {"bar": "missed, with an error in a change of 2.7% among films, against a bar of 2% and 22% for predicting no change", "least_change_taken_as_resolved": "4%"}, "mean coordination number": {"bar": "missed, with an error in a change of 13% (15% among films), against a bar of 10% and 69% for predicting no change", "least_change_taken_as_resolved": "17%"}}}, "atoms_in_the_cell": {"Al": 29, "N": 23, "O": 35, "Si": 13}, "density_g_per_cm3": 3.086, "youngs_modulus_gpa": 180.659, "mean_coordination": 4.262, "mean_bond_length_angstrom": 1.804, "formation_energy_ev_per_atom": -2.328, "bulk_modulus_gpa": 141.673, "shear_modulus_gpa": 70.16, "failures": [], "structure_from_the_learned_potential": {"cubic_cell_side_angstrom": 10.305, "positions_angstrom": {"Al": [[9.857, 2.514, 6.406], [4.543, 5.211, 8.484], [6.886, 1.678, 5.158], [6.647, 3.53, 2.507], [1.373, 0.3, 4.779], [4.95, 7.297, 5.343], [2.529, 5.186, 4.498], [10.253, 6.071, 4.1], [0.6, 1.046, 1.917], [1.856, 7.776, 5.336], [0.608, 5.099, 7.056], [8.049, 7.383, 6.231], [5.471, 6.568, 2.556], [1.121, 2.031, 9.209], [5.355, 0.569, 1.988], [3.141, 2.185, 3.222], [5.141, 4.252, 4.654], [3.54, 8.457, 7.391], [8.213, 0.791, 2.294], [6.022, 0.299, 7.302], [2.816, 2.763, 6.182], [9.234, 3.553, 0.546], [6.847, 9.227, 4.128], [5.991, 7.537, 8.206], [3.161, 1.453, 0.308], [8.598, 6.124, 1.637], [4.471, 9.196, 9.74], [8.861, 0.123, 5.607], [4.184, 10.255, 5.029]], "N": [[5.073, 9.235, 7.992], [8.283, 7.348, 8.136], [9.562, 2.252, 2.067], [0.319, 8.378, 9.513], [3.606, 8.528, 5.495], [8.31, 4.393, 2.228], [2.771, 8.476, 9.451], [9.666, 7.14, 2.71], [6.608, 1.942, 1.505], [0.805, 8.928, 4.388], [3.327, 3.471, 4.547], [7.937, 1.399, 6.719], [5.961, 0.021, 5.387], [2.88, 1.971, 8.824], [1.328, 0.673, 0.268], [4.437, 0.253, 0.522], [6.81, 9.632, 2.231], [1.286, 5.86, 8.579], [8.932, 4.714, 7.362], [1.63, 8.552, 1.706], [8.252, 2.525, 9.672], [8.923, 3.348, 4.923], [1.162, 6.018, 5.549]], "O": [[8.281, 8.813, 5.274], [9.754, 9.979, 2.261], [5.902, 7.674, 3.895], [1.163, 3.407, 6.61], [4.202, 5.769, 5.008], [6.534, 4.546, 5.803], [4.077, 7.104, 1.693], [8.336, 8.674, 0.259], [3.444, 4.778, 9.768], [5.87, 8.13, 10.102], [0.454, 4.489, 3.391], [10.084, 1.852, 8.106], [3.977, 3.904, 7.347], [6.785, 0.767, 9.002], [6.114, 2.78, 4.055], [5.543, 4.863, 2.909], [5.429, 2.967, 9.454], [2.786, 0.953, 5.698], [2.222, 6.568, 3.402], [4.251, 0.734, 3.394], [0.774, 3.646, 10.111], [0.062, 0.967, 5.669], [1.604, 1.261, 3.328], [1.728, 8.171, 7.143], [8.755, 5.393, 10.163], [1.694, 5.923, 0.964], [8.889, 9.98, 8.321], [8.058, 0.744, 4.082], [6.332, 7.311, 6.434], [8.634, 6.08, 5.136], [6.408, 5.646, 8.681], [6.985, 6.913, 1.631], [3.177, 2.624, 1.575], [4.266, 6.808, 7.85], [5.026, 1.74, 7.1]], "Si": [[6.663, 2.052, 10.079], [1.495, 7.539, 8.648], [1.858, 4.994, 9.956], [9.453, 3.528, 3.258], [4.326, 2.564, 8.295], [8.115, 5.634, 8.631], [6.936, 8.449, 0.996], [1.516, 9.237, 0.131], [2.477, 7.048, 1.866], [9.031, 8.578, 9.1], [8.458, 1.309, 8.411], [8.135, 4.601, 5.795], [0.245, 8.581, 2.796]]}}, "structure_relaxed_by_dft": {"cubic_cell_side_angstrom": 10.298, "positions_angstrom": {"Al": [[9.862, 2.511, 6.399], [4.541, 5.214, 8.475], [6.873, 1.668, 5.155], [6.636, 3.524, 2.505], [1.372, 0.3, 4.779], [4.954, 7.293, 5.348], [2.531, 5.183, 4.501], [10.252, 6.067, 4.092], [0.599, 1.048, 1.915], [1.857, 7.766, 5.325], [0.606, 5.095, 7.052], [8.047, 7.375, 6.225], [5.472, 6.564, 2.567], [1.112, 2.035, 9.202], [5.344, 0.564, 1.988], [3.131, 2.186, 3.219], [5.136, 4.248, 4.658], [3.532, 8.451, 7.388], [8.205, 0.791, 2.291], [6.023, 0.303, 7.287], [2.82, 2.76, 6.181], [9.221, 3.552, 0.555], [6.848, 9.225, 4.128], [5.982, 7.527, 8.203], [3.156, 1.46, 0.302], [8.588, 6.123, 1.635], [4.477, 9.197, 9.722], [8.862, 0.123, 5.602], [4.177, 10.246, 5.027]], "N": [[5.075, 9.23, 7.976], [8.284, 7.341, 8.132], [9.55, 2.247, 2.064], [0.32, 8.364, 9.512], [3.599, 8.521, 5.486], [8.297, 4.389, 2.224], [2.775, 8.48, 9.439], [9.659, 7.135, 2.705], [6.609, 1.927, 1.516], [0.799, 8.923, 4.384], [3.323, 3.471, 4.543], [7.924, 1.393, 6.708], [5.952, 0.018, 5.379], [2.87, 1.981, 8.811], [1.327, 0.676, 0.262], [4.443, 0.265, 0.506], [6.798, 9.624, 2.231], [1.292, 5.848, 8.576], [8.926, 4.711, 7.359], [1.637, 8.553, 1.707], [8.244, 2.52, 9.672], [8.932, 3.348, 4.923], [1.158, 6.01, 5.546]], "O": [[8.279, 8.808, 5.28], [9.746, 9.971, 2.244], [5.91, 7.668, 3.901], [1.171, 3.403, 6.612], [4.203, 5.77, 5.004], [6.53, 4.54, 5.803], [4.084, 7.111, 1.699], [8.324, 8.667, 0.26], [3.45, 4.773, 9.765], [5.869, 8.122, 10.085], [0.457, 4.486, 3.371], [10.069, 1.856, 8.099], [3.983, 3.908, 7.339], [6.783, 0.77, 8.989], [6.109, 2.777, 4.059], [5.541, 4.859, 2.912], [5.427, 2.961, 9.454], [2.787, 0.957, 5.691], [2.216, 6.568, 3.409], [4.235, 0.732, 3.388], [0.772, 3.644, 10.114], [0.064, 0.969, 5.667], [1.593, 1.268, 3.33], [1.719, 8.157, 7.135], [8.747, 5.396, 10.161], [1.705, 5.923, 0.965], [8.884, 9.972, 8.313], [8.047, 0.736, 4.079], [6.333, 7.294, 6.436], [8.632, 6.074, 5.13], [6.403, 5.641, 8.683], [6.974, 6.902, 1.626], [3.175, 2.629, 1.572], [4.262, 6.806, 7.84], [5.018, 1.74, 7.096]], "Si": [[6.658, 2.042, 10.084], [1.499, 7.528, 8.645], [1.861, 4.987, 9.953], [9.446, 3.525, 3.252], [4.327, 2.565, 8.295], [8.113, 5.629, 8.625], [6.924, 8.44, 0.998], [1.519, 9.234, 0.129], [2.48, 7.049, 1.872], [9.028, 8.572, 9.097], [8.442, 1.309, 8.398], [8.132, 4.591, 5.792], [0.242, 8.576, 2.792]]}}, "run_times": ["melt and quench on the learned potential PET-MAD-S 1.6 (with VASP's single points, to correct its pressure), 6 runs (100 atoms): 4,675 to 6,762 s each on 4 vCPUs (AMD EPYC).", "r²SCAN+rVV10 relaxation in VASP, 6 runs (100 atoms): 251 to 375 s each on 16 vCPUs (AMD EPYC).", "r²SCAN response to a field in VASP, 4 runs (100 atoms): 393 to 906 s each on 16 vCPUs (AMD EPYC, Intel Xeon).", "r²SCAN+rVV10 force constants in VASP, 4 runs (100 atoms): 500 to 599 s each on 16 vCPUs (AMD EPYC).", "r²SCAN+rVV10 elastic constants in VASP, 6 runs (100 atoms): 386 to 773 s each on 16 vCPUs (AMD EPYC, Intel Xeon).", "HSE06 levels in VASP, 4 runs (100 atoms): 74 to 135 s each on 16 vCPUs (AMD EPYC, Intel Xeon).", "r²SCAN optical spectrum in VASP, 4 runs (100 atoms): 216 to 499 s each on 16 vCPUs (AMD EPYC, Intel Xeon)."]}